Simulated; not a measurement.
{"formula": "Na3NiOs2O9", "space_group": "P-3m1", "property": "magnetic ground state among collinear orders", "method": {"name": "r²SCAN+U (U = 2.4 eV on Ni)", "program": "dft", "known_error": "On oxides and halides with a U in our tests, it told rightly whether a magnet has a net moment or is an antiferromagnet in 158 of 184, missed measured ordered moments by 0.3 μB on average, and gave an order to 10 of 11 that really have none. Its competing phases and elements may have used any of our builds. Put on one zero, their energies agreed within 0.13 meV per atom in nine of ten, but about one magnetic run in fifty ended in another state."}, "notes": ["The moments are spins alone, and a site's is that within a sphere whose radius is about 0.4 of its atom's shortest bond.", "A label such as O1 counts that element's sites, in the structure's order.", "The values with spin–orbit coupling rest on a further run, with no atom moved and the spins started along c. All the others leave it out."], "caution": "Some of these results are doubtful; see the notes after them.", "structure": {"cell": {"a": 5.412, "c": 6.7}, "sites": [["Na", "1a", 0, 0, 0], ["Na", "2d", "1/3", "2/3", 0.3491], ["Ni", "1b", 0, 0, 0.5], ["Os", "2d", "1/3", "2/3", 0.8302], ["O", "3e", 0.5, 0, 0], ["O", "6i", 0.171, 0.829, 0.6789]], "relaxed_in": "r²SCAN+U (U = 2.4 eV on Ni)", "starting_structure": "a calculated one from the Alexandria database"}, "values": {"magnetic_order": "antiferromagnetic", "kind_of_order_is_decided_in_this_method": true, "net_moment_μB_per_formula_unit": 0.0, "site_moments_μB": {"Ni": [1.74, -1.74], "Os": [0.3, -0.3], "O1": [0.09, -0.09, 0.0], "O2": [0.1, -0.1, 0.02, -0.02]}, "with_spin_orbit": {"sizes_of_spin_moments_μB": {"Ni": 1.73, "Os": 0.22}}, "without_it_on_the_same_k_points": {"sizes_of_spin_moments_μB": {"Ni": 1.74, "Os": 0.31}}, "list_of_orders": [{"order": "the ground state's order (spins opposed in 2/3 of the Ni–Ni pairs at 5.41 Å and none at 6.70 Å)", "energy_meV_per_magnetic_atom": -30}, {"order": "spins opposed in 2/3 of the Ni–Ni pairs at 5.41 Å and all at 6.70 Å", "energy_meV_per_magnetic_atom": -16.5}, {"order": "spins opposed in none of the Ni–Ni pairs at 5.41 Å and all at 6.70 Å", "energy_meV_per_magnetic_atom": -9.3}, {"order": "parallel spins", "energy_meV_per_magnetic_atom": 0}]}, "ground_state": {"method": "r²SCAN+U", "program": "dft", "energy_above_hull_meV_per_atom": 48}, "notes_on_the_results": {"notes": ["By their coarse meshes of k-points, the list's energies can be several meV off.", "Spins are opposed in 2/3 of the Ni–Ni pairs at 5.41 Å and in none at 6.70 Å. The spins form alternating (100) layers, 4.7 Å apart. The pairs that O bridges at over 140° are Ni–O–Os at 3.83 Å (177°), 1/3 opposed; and Os–O–Os at 3.87 Å (180°), 2/3 opposed.", "This is the lowest state found from 15 collinear starts. The list's distances and energies, per Ni, are from rougher runs with fewer k-points, on the structure relaxed from parallel spins. With the two compared states relaxed and with the full k-points, this state lies 31 meV per Ni below parallel spins. The list leaves out further states, from −8.7 up.", "By our own fit to the orders' energies, the Ni–Ni pairs at 5.41 Å favour opposed spins, yet this order has 1/3 of them parallel. So a non-collinear order, which this search leaves out, may be lower.", "In its magnetic order, a distortion strains the crystal by up to 0.2% and shifts atoms by up to 0.03 Å, which is averaged out in the structure that is given.", "The electrons with a U may settle in several states, and this is the lowest that a search found in this cell.", "The crystal comes out as a metal with its U, which suits insulators: a U favours moments, and an order of charges or orbitals that would open a gap can be missed.", "Spin–orbit coupling takes the ground state's density of states at the Fermi level from 0.18 to 0.27 per eV per atom."]}}